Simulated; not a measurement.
{"formula": "ScTiFe4", "space_group": "F-43m", "property": "vacancy", "of": {"defect": "Fe vacancy", "charge": 0}, "method": {"name": "r²SCAN supercell, relaxed in a fixed cell", "program": "dft", "known_error": "In 25 pure metals the vacancy's energy was 0.3 eV from the measured one on average and up to 1.1 eV off; no alloy or metallic compound was checked, and of magnetic compounds only two oxides, whose O vacancies were 0.3 and 0.9 eV too high."}, "notes": ["It is in a ferrimagnetic supercell of 48 atoms that repeats every 9.8 Å.", "In the compound the chemical potential of Fe is at most its element's, and wherever it is lower, the vacancy costs less by as much.", "The remaining notes are on the crystal's structure and ground state.", "r²SCAN can give a metal moments that are too large, or that the real one lacks, and can choose the wrong order."], "structure": {"cell": {"a": 6.947}, "sites": [["Sc", "4a", 0, 0, 0], ["Ti", "4c", 0.25, 0.25, 0.25], ["Fe", "16e", 0.6251, 0.6251, 0.6251]], "relaxed_in": "r²SCAN", "starting_structure": "a calculated one from the Alexandria database"}, "values": {"formation_energy_with_its_atom_put_in_its_element_eV": 2.79, "the_same_with_no_atom_moved_eV": 2.92, "element_as": "ferromagnetic bcc Fe (space group Im-3m)", "change_of_net_moment_muB": -2.4}, "ground_state": {"method": "r²SCAN", "program": "dft", "energy_above_hull_meV_per_atom": 0, "magnetic_order": "ferrimagnetic"}, "notes_on_the_results": {"notes": ["Relaxing moves the nearest atoms: 6 Fe by 0.05 Å inwards; 3 Sc by 0.01 Å outwards; 3 Ti by 0.08 Å outwards.", "A learned potential (PET-OMat) gave DFT its first guess, and found no other low minimum by pushing the atoms around this vacancy."]}, "run_times": {"this_property": ["The learned potential PET-OMat, relaxations of a supercell with a vacancy (47 atoms, 1 defect position): 21 s on 16 vCPUs (Intel Xeon).", "r²SCAN relaxation in a fixed cell, 2 runs (3×3×3 k-mesh, spin-polarised, 4 steps): 39 s (47 atoms) and 54 s (48 atoms) on 16 vCPUs (AMD EPYC).", "r²SCAN single point, 2 runs (6 atoms, spin-polarised): 10 s (6×6×6 k-mesh) and 24 s (12×12×12 k-mesh) on 4 vCPUs (Intel Xeon).", "r²SCAN single point, 2 runs (47 atoms, spin-polarised): 31 s (3×3×3 k-mesh) and 2.2 min (6×6×6 k-mesh) on 16 vCPUs (AMD EPYC).", "Together these used 76 vCPU-minutes.", "Its runs, timed or not, include those on the perfect crystal, but not any shared ones behind its element's energy."]}}